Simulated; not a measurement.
{"what": "Modifying a surface, as before an etch: added F, on bare Al(110)", "coverage": "1 F atom in the cell, which is 1.1 per nm², or 1/8 for each (1×1) cell of the unreconstructed face", "series": "The coverage changes, through 1, 2, 4, 6, 8, 12, 16 and 24 in the cell.", "method": "Plane-wave PAW DFT in our DFT code, with a smooth cutoff centred on 570 eV, a shifted 3×4 mesh, a dipole correction, and Gaussian smearing of 0.2 eV, extrapolated to zero. Slabs and gases were relaxed in r²SCAN+rVV10. RPBE and rev-vdW-DF2 are single points on the r²SCAN+rVV10 structures and lattice, and of those only rev-vdW-DF2 has dispersion. The cell keeps the untreated lattice, so a modified layer can be strained. Energies have no zero-point, thermal or spin–orbit terms, and none is a barrier. Each slab's energy had a search for lower electronic states, spin-polarised ones included. Each gas is the lowest of a few shapes, in each functional's own lowest spin, which needn't be the measured ground state.", "starting_surface": "Al₆₄, over 90.0 Å². The slab was cut from the bulk crystal, with 8 atomic layers. The lowest 3 are held at the bulk's places.", "search": "Basin hopping with short anneals, on the learned potentials PET-MAD-XS and PET-MAD-S (1.6), which have no spin, tried 5,356 structures, with the added atoms on the surface, in its bonds and beneath it. The lowest structures with other added elements were also tried here, first on a learned potential. The surface's own atoms could move, but none was added or lost. A structure didn't count if a molecule had come off, if two like added atoms had bonded, if one lay among the held atoms, or if it stood over 6 Å above the starting top. DFT calculated 16 of them and relaxed 3, with PET-MAD-S choosing the optimiser's steps. DFT ranked them without spin, apart from the few that had a search for lower states. The lowest in this cell needn't be the real surface's form, nor one that it can reach.", "known_errors": "This kind's check against measurements passed for structures, and missed for energies and levels. In r²SCAN+rVV10, 25 bond lengths of adatoms on metals, Si and Ge were off by a mean 1.3% (0.03 Å), and the commonest site was right in all 30 layers, though for I on Ni(100) the lowest structure was a rebuilt one, and not the measured overlayer. It overbound H, O, Cl and I on metals by a mean 12% of the bond to the free atom (0.41 eV in 14 cases, against a mark of 8%), and by 28% in the four with a halogen. On those 14, rev-vdW-DF2 erred by 12% and RPBE by 5%. They take the lowest calculated coverage, which can be below the measured one. In r²SCAN+rVV10, eight changes of a work function, ionisation energy or electron affinity were off by a mean 38% (0.51 eV, against a mark of 25%), and 11 of 12 measured signs were right. The largest error was 87% (2.6 eV), for O on diamond, where the search found a rebuilt layer that the real surface needn't have. Against nine measured enthalpies of reactions among main-group gases, the bare electronic energies were off by a mean 2% (0.16 eV) in r²SCAN+rVV10, 8% in RPBE, 5% in rev-vdW-DF2 and 2% in HSE06. Against four of tungsten's fluorides, which also lack spin–orbit coupling, r²SCAN+rVV10 overbound by a mean 7% (0.9 eV). Removal energies haven't been checked against measurements, and aren't etch rates. They can jump by several eV between coverages, with how well the hole heals. Of about 1,600 whose remaining atoms another calculation also reached, a fifth were over 10% lower with the rest in its lowest known form. RPBE's removal energies can be far below the others'. In one test each on Si, TiN and HfO₂, relaxing the slabs in RPBE at its own volume raised them by 1, 5 and 19% (up to 0.65 eV), which closed under a fifth of that difference. A second search, twice as hard and from another seed, ended over 0.05 eV a cell above or below the first in 3 of 78 plain overlayers, and in 33 of 76 rebuilt layers. Those 33 differed by a median 3% of the mean reaction energy (0.04 eV), and four by over 10%. On the same structures and one k-point, VASP differed from our DFT code by a mean 0.7% in both 173 reaction energies (0.01 eV) and 100 removal energies (0.03 eV).", "lowest_structure_in_r²SCAN+rVV10": "The added atoms lie on the surface, and break none of its back bonds.", "reaction_energies_eV (negative is downhill)": [{"reaction": "1/2 F₂(g) → F(surface)", "mean_from_the_starting_surface": {"r²SCAN+rVV10": -4.56, "RPBE": -4.16, "rev-vdW-DF2": -4.34}, "methods_on_its_sign": "they agree"}, {"reaction": "F(g) → F(surface)", "mean_from_the_starting_surface": {"r²SCAN+rVV10": -5.42, "RPBE": -5.14, "rev-vdW-DF2": -5.52}, "methods_on_its_sign": "they agree"}, {"reaction": "HF(g) → F(surface) + 1/2 H₂(g)", "mean_from_the_starting_surface": {"r²SCAN+rVV10": -1.75, "RPBE": -1.46, "rev-vdW-DF2": -1.63}, "methods_on_its_sign": "they agree"}], "taking_off_an_atom": {"about": "The energy to take one atom of the surface into the gas, alone or with ligands from within 5 Å. PET-MAD-S ranked up to 12 unlike atoms that have enough within that reach, mostly with only their own and the nearest others, and DFT relaxed what the easiest of those left behind. That had no further search, so each value is an upper bound on its reaction's energy in this cell. A lone atom was taken from a modified site. Bonds and moves are net changes, since a like atom can drop into the hole. Only these products were tried.", "from_this_surface": [{"leaves_as": "AlF(g)", "its_unpaired_electrons_in_r²SCAN+rVV10": 0, "energy_eV": {"r²SCAN+rVV10": 2.39, "RPBE": 1.64, "rev-vdW-DF2": 1.82}, "methods_on_the_sign": "they agree", "bonds_cut": {"Al–Al": 7, "Al–F": 1}, "its_ligands": "It had none of its 1 ligand, and took 1 from other atoms.", "atoms_tried": 5, "largest_move_of_the_rest_Å": 0.2}], "from_the_starting_surface": [{"leaves_as": "Al(g)", "its_unpaired_electrons_in_r²SCAN+rVV10": 1, "energy_eV": {"r²SCAN+rVV10": 3.92, "RPBE": 3.27, "rev-vdW-DF2": 3.48}, "methods_on_the_sign": "they agree", "bonds_cut": {"Al–Al": 7}, "atoms_tried": 3, "largest_move_of_the_rest_Å": 0.09}]}, "the_modified_layer": {"about": "All in r²SCAN+rVV10, as means over each group. For the surface's own atoms, two numbers are the values before and after the modification. Bonds are judged by distance. A back bond joins two of the starting surface's atoms, other than H and terminal groups, and counts as broken once it's 25% longer or another atom has gone into it. ICOHP (more negative for a stronger covalent bond, and not a bond energy) and the bond order ICOBI come from our DFT code's own, still provisional projection, and compare only between bonds of the same elements. Bader's charges are left out where their basins are in doubt. Löwdin's depend on the projection, and show only trends.", "added_atoms": [{"atoms": "1 F, bonded to 1 Al", "height_over_those_Å": 1.67, "Bader_charge_e": -0.92, "Löwdin_charge_e": -0.53, "F–Al": {"length_Å": 1.669, "ICOHP_eV": -7.01, "ICOBI": 0.6}}], "lowest_and_highest_added_atom_over_the_starting_top_Å": [1.84, 1.84], "mean_distance_to_the_nearest_like_added_atom_Å": {"F": 7.98}, "the_surface's_atoms": [{"atoms": "1 Al, bonded to 1 F of the added atoms", "rise_Å": 0.17, "Bader_charge_e": [-0.07, 0.97], "change_of_Löwdin_charge_e": 0.55, "back_bonds_an_atom": {"before": 7.0, "kept": 7.0}, "kept_back_bonds": {"to": "Al", "length_Å": [2.79, 2.857], "ICOHP_eV": [-2.21, -1.93], "ICOBI": [0.37, 0.286]}}], "broken_back_bonds_in_the_cell": 0}, "levels_eV": {"work_function_before_and_after": {"r²SCAN+rVV10": [4.18, 4.68], "RPBE": [4.03, 4.52], "rev-vdW-DF2": [4.26, 4.75]}, "its_change": {"r²SCAN+rVV10": 0.5, "RPBE": 0.49, "rev-vdW-DF2": 0.49}}, "other_structures": {"others_that_r²SCAN+rVV10_relaxed_to_within_0.01_to_0.2_eV_a_cell": 1, "some_with_other_sites_or_bonds (which needn't be the next lowest)": [{"r²SCAN+rVV10_energy_above_this_one_eV_a_cell": 0.14, "added_atoms": "1 F bonded to 2 Al. Broken bonds of the surface's own: 0."}, {"r²SCAN+rVV10_energy_above_this_one_eV_a_cell": 0.47, "added_atoms": "1 F bonded to 1 Al. Broken bonds of the surface's own: 6. New ones: 4."}]}, "structure": {"about": "Relaxed in r²SCAN+rVV10, in Cartesian Å, and without its 40 deepest atoms.", "cell": [[11.281, 0.0, 0.0], [0.0, 7.977, 0.0], [0.0, 0.0, 29.0]], "added": ["F 0.00 7.98 13.65"], "others": ["Al 11.28 0.00 11.99", "Al 11.28 3.99 11.82", "Al 2.83 3.99 11.81", "Al 8.45 3.99 11.81", "Al 5.64 3.99 11.80", "Al 5.64 0.00 11.78", "Al 2.89 0.00 11.78", "Al 8.39 0.00 11.78", "Al 1.41 1.97 10.54", "Al 1.41 6.01 10.54", "Al 9.87 1.97 10.54", "Al 9.87 6.01 10.54", "Al 4.24 2.00 10.46", "Al 7.04 2.00 10.46", "Al 4.24 5.97 10.46", "Al 7.04 5.97 10.46", "Al 0.00 3.99 9.06", "Al 11.28 0.00 9.06", "Al 2.81 3.99 9.04", "Al 8.47 3.99 9.04", "Al 2.83 0.00 9.02", "Al 8.45 0.00 9.02", "Al 5.64 3.99 9.01", "Al 5.64 0.00 9.00"]}, "run_times": ["r²SCAN+rVV10 relaxation of the starting surface in our DFT code, with other functionals' single points (64 atoms): 290 s on 16 vCPUs (AMD EPYC).", "r²SCAN+rVV10 relaxations of a gas in our DFT code, with other functionals' single points, 6 runs (1 to 2 atoms): 29 to 1,851 s each on 8 vCPUs (AMD EPYC, Intel Xeon).", "relaxations with the treatment undone, on the learned potential PET-MAD-S (1.6): 48 s on 32 vCPUs (Intel Xeon).", "r²SCAN+rVV10 relaxations of the surfaces that products leave behind, in our DFT code, with other functionals' single points, 2 runs (63 atoms): 184 to 539 s each on 32 vCPUs (AMD EPYC).", "basin hopping on the learned potentials PET-MAD-XS and PET-MAD-S (1.6), 2 runs (65 atoms): 661 to 703 s each on 16 vCPUs (AMD EPYC, Intel Xeon).", "r²SCAN+rVV10 relaxations of a coverage's candidates in our DFT code, with other functionals' single points (65 atoms): 1,806 s on 32 vCPUs (Intel Xeon).", "relaxations with a learned potential, and not DFT (65 atoms): 1 s on one shared H100."]}